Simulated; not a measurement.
{"film": "amorphous InGaZnO₄ of low density (4.75 g/cm³)", "defect": "one F in place of an O", "series": "F atoms in place of O in amorphous InGaZnO₄ of low density (4.75 g/cm³), from site to site", "method": "Plane-wave PAW DFT in our DFT code, at the one k-point (¼, ¼, ¼) and at the film's own fixed lattice. r²SCAN found the structures, with the middle of a smooth cutoff at 330 eV in the searches and then at 540 eV. HSE06, DD-PBE0 and HISS are single points at those structures, at 510 eV. DD-PBE0 has 1/ε∞ = 0.337 of exact exchange, by the film's calculated ε∞, and HISS is a double range-separated hybrid. An even number of electrons was relaxed without spin, and then tested for a lower magnetic state in r²SCAN, but not in the hybrids. \"HSE06, relaxed\" is no single point, but has each structure converged again in HSE06. At each charge DFT relaxed starting structures about the site. Where a first round of those gave a form of the wanted sort, with an even number of electrons, a learned potential proposed more. The lowest form of that sort was taken, which needn't be the lowest in the cell. Where hops were searched, it then settled, step by step, into any lower minimum that it reaches with its charge kept, either over less than 0.2 eV or, if that minimum is no hop away, by a way no higher than its lowest hop. The film wasn't annealed about it. At +1 it's the ion F⁻ at the chosen O's site, or within 2.5 Å of it. At −1, r²SCAN searched for a form that traps two further electrons on metals, of which one lies within 4.2 Å of that site or of the ion. Where there is none, or the level (+1/−1) lies over the conduction edge, it's a shallow donor as far as this search shows, and any such trap is at most metastable. Its starts had the ion at or beside its site, so that form and level are for an ion that has had no time to diffuse away. Parting into a neutral vacancy and a distant ion is often lower, and is estimated apart, where both were calculated. That adds the vacancy's formation energy to that of the added ion that is its cell's lowest in r²SCAN, with no interaction or barrier. Charge 0 wasn't searched, since all three traps of one electron that we tested gave it to the band in a larger cell. A formation energy has the Fermi level at the same method's conduction edge, counts F from ½F₂ and O from ½O₂ at rest, and has Kumagai and Oba's correction for a charge's images. A level (q/q′) is the Fermi level at which those charges' lowest forms tie. Unless they say otherwise, levels are counted from the same method's conduction edge in the perfect cell, with its atoms at rest, so a positive one is in the band. The valence edge is that cell's highest filled level, and a level under it means that the holes would rather be in the band. Two charges' forms may lie at different places, and what is calculated from both then includes the energy of that move. The edges are from a 2×2×2 mesh through Γ. Electrons that spread over more than a quarter of the atoms are the band's, and give no value. Atoms' charges and spins, lengths and harmonic wavenumbers are r²SCAN's, the last with all but the defect's own atoms held. A free energy adds the ideal gases, those atoms' modes and an O₂'s spin states, less the chosen O's three modes for each O of the film that those atoms include or replace, and no other change in the film's vibrations or edges. To see whether the glass itself had relaxed, each of r²SCAN's forms was undone and relaxed, which can miss a gain. A form one hop away wasn't, and may include one. It's the end of a hop that was recorded, and others may end lower. In, Ga and Zn count as bonded to O, F or N within 2.65, 2.35 and 2.5 Å, and to Cl within 0.35 more. Two anions are bonded within 2.1 Å, or 2.3 with Cl. A metal's count of O leaves out an added O₂. Its bond to O is broken or made if it passes that length by 0.15 Å on both sides. Coordinates are in Å from the middle of the defect's anions, or from the O that has most of a lone hole, as are a form's distances to the chosen site and to other forms. The film's change leaves out any atom that is added or taken out, with its bonds.", "film's_making": "The film is modelled by 8 cubic, periodic and stoichiometric cells of 168 atoms, with no surface and no hydrogen of their own. A learned potential cooled each from a melt, at 10 K/ps from 1,900 to 700 K, in a swollen box that it then released, which left it less dense, with wider voids. r²SCAN relaxed the cells to zero pressure, though a cube keeps a shear stress of about 1 GPa, and aged them: it put a vacancy (neutral, and +2) or a proton at each O, or a hydride beside each metal atom, relaxed, undid that and relaxed again, and kept any form that was over 0.04 eV lower with no O–O or metal–metal bond. A wider search can still find lower ones. A sputtered or ALD film isn't made so, and its structure may differ.", "known_errors": "At 30 sites of ten such defects in three compositions, r²SCAN's search was repeated with up to twice the starts and other random shakes. Of their 55 forms, 51 kept their energy within 0.05 eV. The other four differed by 0.3 to 0.5 eV (20 to 35% of r²SCAN's mean gap), two each way, so a search can miss a lower form. The two that fell were among the five traps beside F or Cl, so the level (+1/−1) may well be too high, there by 0.15 eV. In cells four times as large, relaxed again in r²SCAN at the lower cutoff and with no new search, 55 formation energies moved by 0.13 eV, and 39 levels by 0.12 (root mean squares; both about 9% of that gap). Those of charged added O, of two holes and of two trapped electrons moved by up to 0.5. At the same structures, 16 r²SCAN levels differed in VASP by 0.04 eV, and 47 formation energies by 0.08 (root mean squares; 3 and 6% of that gap). From each method's conduction edge, 27 two-electron levels of added O, and of N, F or Cl in an O's place, lay on average 0.60 eV higher in r²SCAN than in the RPA with G₀W₀'s edge, and 0.42 higher in HSE06 (20 and 14% of G₀W₀'s gap). DD-PBE0's and HISS's differed from the RPA's by 2 and 4% of it (root mean squares).", "lab_check": "No energy or level of this defect in an amorphous film was compared with a measurement, so those and their trends with composition are unchecked. In crystals, the enthalpies of making ZnF₂ and GaF₃ from their metals' oxides and F₂, with O₂ given off, were compared with measured ones, at 298 K and with r²SCAN's harmonic modes. HSE06's were 2.5% off (0.05 eV for each F; a root mean square), within our bar of 0.2 eV, r²SCAN's and DD-PBE0's 3%, and HISS's 6%. In crystalline In₂O₃ and ZnO, r²SCAN's search found no form that traps further electrons. That agrees with measured films of In₂O₃ and (Mg,Zn)O, in which F is a shallow donor, though most of their F gives no carrier. HSE06's gap of amorphous InGaZnO₄ is 21% under measured ones, and DD-PBE0's and HISS's are 8 to 9% over.", "cell": {"atoms": "In24 Ga24 Zn24 O96", "side_Å": 13.98, "film's_density_g/cm³": 4.75}, "site": "cell 8, site 141 (In2Ga), an O that was chosen at random, apart from its cell's others", "that_O_in_the_perfect_film": {"its_metals_(and_how_many_O_each_has)": "Ga at 1.83 Å (4 O), In at 2.10 Å (5 O), In at 2.21 Å (6 O)", "Bader_charge_e": -1.32, "electron's_potential_energy_over_the_mean_at_O_eV": 0.06, "atoms_within_3.5_Å_of_it_xyz": "O 0.00 0.00 0.00; Ga -1.25 0.61 1.18; In -0.64 -0.11 -1.99; In 1.87 -0.98 0.63; O -1.73 -0.90 2.20; O 1.47 -0.10 2.58; O 1.23 0.06 -2.77; O -2.72 1.35 0.40; O -0.70 2.03 2.23; O 3.04 0.44 -0.39; O 0.92 -2.62 1.58; Zn 1.19 1.83 2.40; O -1.41 1.93 -2.34; O -2.69 -0.38 -1.98; O -0.18 -2.18 -2.57; O 2.35 -2.26 -1.00"}, "cell's_gap_eV": {"r²SCAN": 1.48, "HSE06": 2.58, "DD-PBE0": 4.12, "HISS": 3.45, "HSE06, relaxed": 2.63}, "calculated_static_permittivity_in_the_correction": 8.0, "charges": [{"charge": "+1", "starting_structures": "21", "it_is": "a fluoride ion", "its_anions": [{"atom": "F", "its_metals_(and_how_many_O_each_has)": "Ga at 1.89 Å (3 O), In at 2.24 Å (4 O)", "Bader_charge_e": -0.8}], "from_the_chosen_site_Å": 0.23, "film's_change": {"furthest_move": "In by 0.42 Å"}, "atoms_within_3.5_Å_xyz": "F 0.00 0.00 0.00; Ga -1.21 0.57 1.34; In -0.52 -0.25 -2.17; In 2.40 -1.24 0.89; O -1.52 -1.03 2.19; O -2.60 1.28 0.45; O 1.43 -0.11 -2.57; O -0.49 1.96 2.25; O 1.64 -0.21 2.60; O -2.52 -0.51 -1.89; O -1.25 1.79 -2.34; O 3.22 0.29 -0.29; Zn 1.39 1.72 2.45; O 0.00 -2.30 -2.47; O 1.12 -2.74 1.63; Ga -2.80 1.31 -1.40", "its_own_atoms'_wavenumbers_cm⁻¹": [436, 246, 164], "formation_energy_eV": {"r²SCAN": -0.68, "HSE06": -0.49, "DD-PBE0": 0.08, "HISS": -0.19, "HSE06, relaxed": -0.45}, "of_which_the_images'_correction_in_r²SCAN_eV": 0.17, "to_add_for_a_free_energy_eV": {"against": "1 bar of F₂ and 0.2 bar of O₂", "250 °C": -0.09}}, {"charge": "−1", "starting_structures": "37, of which 18 shared their charge with a band, or had no bond to hold it", "it_is": "a fluoride ion, with two electrons trapped near it", "its_anions": [{"atom": "F", "its_metals_(and_how_many_O_each_has)": "Ga at 1.89 Å (3 O), In at 2.24 Å (4 O)", "Bader_charge_e": -0.8}], "trapped_electrons": {"of_the_highest_filled_level": "In with 4 O has 23% (and gains 0.70 e), Zn with 2 O has 22% (and gains 0.44 e)", "closest_of_those_metals": "In–Zn at 2.52 Å, against 3.19 in the perfect film"}, "from_the_chosen_site_Å": 0.8, "film's_change": {"furthest_move": "O by 2.03 Å", "move_over_0.5_Å": "5 O, 2 Zn, 3 Ga and 1 In", "bonds_broken": "2 In–O and 2 Zn–O", "bonds_made": "1 In–O, 1 Ga–O and 2 Zn–O"}, "atoms_within_3.5_Å_xyz": "F 0.00 0.00 0.00; Ga -1.33 1.01 0.90; In -0.28 -0.79 -2.08; O 1.71 -0.65 -2.25; O -2.15 1.95 -0.40; O -0.43 1.86 2.23; O -2.51 -0.19 1.54; O -2.27 -1.02 -1.70; Zn 1.36 1.19 2.49; O -1.09 1.00 -2.92; Ga -2.61 0.86 -1.80; O 1.79 -0.68 2.67; In 2.72 -1.80 1.16", "its_own_atoms'_wavenumbers_cm⁻¹": [427, 257, 153], "trapped_electrons'_Kohn–Sham_level_from_the_conduction_edge_eV": {"r²SCAN": -0.82, "HSE06": -1.5, "DD-PBE0": -2.83, "HISS": -2.05, "HSE06, relaxed": -1.5}, "formation_energy_eV": {"r²SCAN": 0.19, "HSE06": -0.03, "DD-PBE0": -0.5, "HISS": -0.01, "HSE06, relaxed": -0.05}, "of_which_the_images'_correction_in_r²SCAN_eV": 0.1, "to_add_for_a_free_energy_eV": {"against": "1 bar of F₂ and 0.2 bar of O₂"}}], "between_the_charges'_forms_in_r²SCAN_Å": {"+1 and −1": 0.6}, "levels_from_the_conduction_edge_eV": {"(+1/−1)": {"r²SCAN": 0.44, "HSE06": 0.23, "DD-PBE0": -0.29, "HISS": 0.09, "HSE06, relaxed": 0.2}}, "stablest_of_these_charges_at_the_conduction_edge,_before_any_hop": {"r²SCAN": "+1", "HSE06": "+1", "DD-PBE0": "−1", "HISS": "+1", "HSE06, relaxed": "+1"}, "those_methods_agree_on_it": false, "formation_energy_of_this_site's_bare_vacancy,_before_any_settling_elsewhere,_by_charge_eV": {"+2": {"r²SCAN": 4.48, "HSE06": 4.65, "DD-PBE0": 6.02, "HISS": 5.68, "HSE06, relaxed": 4.7}, "0": {"r²SCAN": 3.22, "HSE06": 3.1, "DD-PBE0": 3.35, "HISS": 3.73, "HSE06, relaxed": 3.1}}, "energy_of_filling_it_from_½F₂,_with_electrons_at_the_conduction_edge_eV": {"from charge 0 to +1": {"r²SCAN": -3.9, "HSE06": -3.6, "DD-PBE0": -3.27, "HISS": -3.93, "HSE06, relaxed": -3.55}, "from charge +2 to +1": {"r²SCAN": -5.16, "HSE06": -5.14, "DD-PBE0": -5.94, "HISS": -5.88, "HSE06, relaxed": -5.15}}, "if_it_parts_into_that_vacancy_and_a_distant_ion": {"added_ions_compared_in_this_cell": 2, "formation_energy_of_the_lowest_at_−1_eV": {"r²SCAN": -3.34, "HSE06": -3.32, "DD-PBE0": -4.0, "HISS": -3.85, "HSE06, relaxed": -3.35}, "its_sum_with_the_neutral_vacancy's_eV": {"r²SCAN": -0.12, "HSE06": -0.21, "DD-PBE0": -0.66, "HISS": -0.12, "HSE06, relaxed": -0.25}, "that_sum_over_the_searched_form_at_−1_eV": {"r²SCAN": -0.31, "HSE06": -0.18, "DD-PBE0": -0.15, "HISS": -0.11, "HSE06, relaxed": -0.2}, "level_(+1/−1)_with_that_sum,_from_the_conduction_edge_eV": {"r²SCAN": 0.28, "HSE06": 0.14, "DD-PBE0": -0.37, "HISS": 0.04, "HSE06, relaxed": 0.1}}, "notes": ["At charge −1, the film doesn't go back once the defect is undone, but in r²SCAN stays 0.20 eV over where it began.", "In r²SCAN, HSE06, HISS and relaxed HSE06 it's a shallow donor here, unless the ion can leave its site behind, and this form at −1 is at most metastable."], "note_on_the_runs": "A run of rough relaxations has up to four, with the time of all and the steps of the longest.", "run_times": ["rough r²SCAN relaxations of a search, in our DFT code, 26 runs (168 atoms): 173 to 2,888 s each on 4 vCPUs (AMD EPYC, Intel Xeon).", "relaxations with a learned potential, and not DFT (168 atoms): 6 s on one shared H100.", "r²SCAN relaxation and single point, in our DFT code, 4 runs (168 atoms): 213 to 647 s each on 8 vCPUs (AMD EPYC, Intel Xeon).", "single points in HSE06, DD-PBE0, HISS, with the search for lower states, in our DFT code, 2 runs (168 atoms): 46 to 82 s each on one H100.", "HSE06 relaxation and single point, in our DFT code, 2 runs (168 atoms): 29 to 43 s each on one H100.", "r²SCAN force constants by finite differences, in our DFT code, 3 runs (168 atoms): 375 to 471 s each on 8 vCPUs (AMD EPYC, Intel Xeon).", "the molecule F₂ in each method, with its modes, in our DFT code (2 atoms): 210 s on 8 vCPUs (Intel Xeon).", "the molecule O₂ in each method, in our DFT code (2 atoms): 75 s on one H200.", "rough r²SCAN relaxations of a search, in our DFT code (168 atoms): 61 s on 8 vCPUs (AMD EPYC).", "single points in HSE06, DD-PBE0, HISS, with the search for lower states, in our DFT code (168 atoms): 52 s on one H200.", "HSE06 relaxation and single point, in our DFT code (168 atoms): 23 s on one H200.", "single points in r²SCAN, HSE06, DD-PBE0, HISS, with the search for lower states, in our DFT code (168 atoms): 151 s on one H200.", "single points in HSE06, with the search for lower states, in our DFT code (168 atoms): 49 s on one H200."]}